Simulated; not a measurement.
{"formula": "ScIr2Ga", "space_group": "P4/mmm", "property": "optical response and colour of a metal", "method": {"name": "r²SCAN", "program": "dft", "known_error": "In our tests on 21 metals, its reflectance near 633 nm missed the measured one by 4 percentage points in the median, but by 19 to 28 in copper, TiN and AuAl₂, and in an earlier test by 38 in VN."}, "notes": ["The spectrum is that of independent particles, without local fields or spin–orbit coupling. The free electrons' damping isn't calculated, but taken as 0.1 eV. The transitions between bands are smeared by 0.1 eV, and their lifetimes, which would smooth peaks and dips, are left out.", "A reflectance is a flat surface's at normal incidence, and the colour is that of its mirror reflection in daylight. They and ε are means over polarisations. The film is free-standing and has that mean ε, and the sunlight is AM1.5G. The sphere is far smaller than the wavelength, and a value for a range is a mean over photon energy.", "The lowest plasmon is taken as the first energy at which ε₁ rises through zero with an ε₂ under 2, or under 5 if that zero is sharp. The strongest peak of energy loss can lie far higher. Over 8 eV ε₁ often grazes zero, so the plasmon can be many eV wide, and another zero could have counted. Its energy hasn't been tested against measurement."], "values": {"unscreened_plasma_energy_of_free_electrons_eV": 3.23, "least_unscreened_plasma_energy_over_polarisations_eV": 2.83, "polarisation_of_plasmon_and_onset": "along c", "lowest_plasmon_eV": 15.66, "interband_onset_eV": null, "reflectance_percent": {"450 nm": 51, "550 nm": 50, "633 nm": 52, "650 nm": 51}, "permittivity_at_633_nm": {"ε1": 7.1, "ε2": 22}, "interband_ε2": {"0.5 eV": 39, "0.75 eV": 65, "1 eV": 37, "1.25 eV": 33, "1.5 eV": 22, "2 eV": 21, "3 eV": 18, "5 eV": 15}, "colour_CIELAB": {"L*": 76, "a*": 1, "b*": 0, "C*": 1}, "sunlight_absorbed_by_an_opaque_piece_percent": 45, "daylight_through_a_10_nm_film_percent": 22, "width_of_hyperbolic_range_eV": 0.0, "absorption_of_a_small_sphere_in_water_um2_per_um3": {"400 to 700 nm": 12, "700 to 1350 nm": 4.8}, "mean_interband_ε2_from_800_to_2500_nm": 42}, "structure": {"cell": {"a": 4.223, "c": 3.37}, "sites": [["Sc", "1a", 0, 0, 0], ["Ir", "2e", 0, 0.5, 0.5], ["Ga", "1c", 0.5, 0.5, 0]], "relaxed_in": "r²SCAN", "starting_structure": "a calculated one from the Alexandria database"}, "ground_state": {"method": "r²SCAN", "program": "dft", "energy_above_hull_meV_per_atom": 11, "magnetic_order": "none"}, "notes_on_the_results": {"notes": ["The free electrons' plasma energy is 3.23 eV (2.8 across c and 3.9 along c). The plasmon is given for light polarised along c, where the crystal conducts best. That polarisation's ε₁ first rises through zero at 0.37 eV, but with an ε₂ of 58 that is too damped to count as a plasmon. The lowest zero that is sharp, or has little loss, is the plasmon at 15.66 eV.", "Up to 8 eV, the mean ε₂ of the transitions between bands has local peaks of 72 at 0.7 eV and 16 at 4.8 eV. For light polarised along c, the ε₂ of the transitions between bands is already over 1 at 0.3 eV, the lowest energy that is looked at, so no onset is given. A clear window, in which it stays under 1 just above the plasmon, is looked for only where the plasmon lies under 5 eV.", "At 633 nm, depending on the polarisation, it reflects 50% across c and 55% along c, a contrast of 5 points.", "Between 0.5 and 5 eV, a small sphere of it in water absorbs with its most prominent peak at 1.68 eV, where its cross-section for each volume is 8.5 μm² per μm³ and ε is −2.7 + 14i for the polarisation that absorbs most. By 5 eV that cross-section has risen further, to 35. The sphere's plasmon needs ε₁ near −3.5 and a small ε₂.", "From 0.69 eV to 1.71 eV, ε₁ is negative for one polarisation and positive for another, and that is the widest of several such stretches. But to count as hyperbolic it has to be larger in size than ε₂ in both, and no such range is 0.05 eV wide. Within that stretch it comes nearest at 0.85 eV, where ε is 23 + 37i across c and −51 + 81i along c.", "The remaining notes are on the crystal's structure and ground state.", "The crystal lies 11 meV per atom above another structure of this formula, one from the Materials Project in space group Fm-3m."]}, "run_times": {"this_property": ["r²SCAN single point with independent-particle optics (4 atoms, 900 k-points, 35 empty bands, k·p interpolation between the k-points): 8.8 min on 4 vCPUs (AMD EPYC)."]}}